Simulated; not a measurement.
{"formula": "CrV(PO4)2F2", "space_group": "P-1", "property": "infrared spectrum", "method": {"name": "r²SCAN+U (U = 1 eV on Cr and 1 eV on V), from the harmonic vibrations at Γ and the Born charges, with those charges from Berry phases, and with the electronic permittivity in HSE06", "program": "dft", "known_error": "In our tests of r²SCAN on 200 measured infrared and Raman lines of 41 crystals, half of the frequencies were within 1.6% and nine in ten within 7%, soft ones worst, but no intensity was compared with a measurement; none of those tests was on a magnet."}, "notes": ["In our tests HSE06's electronic permittivity was 5% below the measured one in MnO, and 7 to 25% below PBEsol+U's in four oxides.", "By symmetry, the optical modes are 18Ag, seen in Raman spectra alone; and 21Au, seen in infrared spectra alone.", "Only a few kinds of bond are examined in naming a mode's motion, so it may also stretch others.", "The lines are at their harmonic, transverse frequencies. Stability away from Γ wasn't calculated. Intensities are areas, averaged over directions and for a mole of the formula as it's written. A relative one has the largest as 100, and is null where symmetry forbids the line. Only the main shares of the kinetic energy are given.", "The remaining notes are on the crystal's structure and ground state.", "In our tests on oxides, the gap in r²SCAN with a U missed measured ones by 0.5 eV on average, and was about as often too wide as too narrow.", "r²SCAN+U can choose the wrong magnetic order, or give one to a crystal that really has none."], "caution": "The crystal's structure or ground state is in some doubt; see the notes after the results.", "structure": {"cell": {"a": 5.024, "b": 5.155, "c": 7.194, "alpha": 110.24, "beta": 107.73, "gamma": 93.76}, "sites": [["Cr", "1a", 0, 0, 0], ["V", "1h", 0.5, 0.5, 0.5], ["P", "2i", 0.0838, 0.3736, 0.7486], ["O", "2i", 0.1484, 0.1385, 0.8236], ["O", "2i", 0.1646, 0.6648, 0.9207], ["O", "2i", 0.2471, 0.3665, 0.5943], ["O", "2i", 0.2399, 0.6855, 0.3858], ["F", "2i", 0.3539, 0.1865, 0.2428]], "relaxed_in": "r²SCAN+U (U = 1 eV on Cr and 1 eV on V)", "starting_structure": "a calculated one from the Materials Project"}, "values": {"infrared_active_lines": 21, "strongest_line_cm-1": 818, "its_intensity_km_per_mol": 5070, "total_intensity_km_per_mol": 21358, "highest_polar_longitudinal_frequency_cm-1": 1243, "lines": [{"frequency_cm-1": 126, "symmetry": "Ag", "relative_intensity": null, "raman_active": true, "kinetic_energy": "O 60%, F 22%, P 18%", "motion": "shifts PO₄ groups"}, {"frequency_cm-1": 138, "symmetry": "Ag", "relative_intensity": null, "raman_active": true, "kinetic_energy": "O 79%"}, {"frequency_cm-1": 153, "symmetry": "Au", "relative_intensity": 0, "raman_active": false, "kinetic_energy": "O 54%, Cr 20%, V 19%"}, {"frequency_cm-1": 170, "symmetry": "Ag", "relative_intensity": null, "raman_active": true, "kinetic_energy": "O 88%", "motion": "turns PO₄ groups"}, {"frequency_cm-1": 183, "symmetry": "Au", "relative_intensity": 3, "raman_active": false, "kinetic_energy": "O 73%", "motion": "turns PO₄ groups"}, {"frequency_cm-1": 201, "symmetry": "Au", "relative_intensity": 7, "raman_active": false, "kinetic_energy": "O 38%, Cr 24%, F 19%"}, {"frequency_cm-1": 228, "symmetry": "Ag", "relative_intensity": null, "raman_active": true, "kinetic_energy": "O 65%, F 29%", "motion": "turns PO₄ groups"}, {"frequency_cm-1": 241, "symmetry": "Au", "relative_intensity": 16, "raman_active": false, "kinetic_energy": "F 50%, O 26%"}, {"frequency_cm-1": 260, "symmetry": "Au", "relative_intensity": 31, "raman_active": false, "kinetic_energy": "O 47%, V 23%, F 22%"}, {"frequency_cm-1": 263, "symmetry": "Au", "relative_intensity": 23, "raman_active": false, "kinetic_energy": "O 35%, F 28%, V 21%"}, {"frequency_cm-1": 272, "symmetry": "Ag", "relative_intensity": null, "raman_active": true, "kinetic_energy": "F 63%, O 29%"}, {"frequency_cm-1": 294, "symmetry": "Au", "relative_intensity": 9, "raman_active": false, "kinetic_energy": "O 43%, Cr 33%, F 17%"}, {"frequency_cm-1": 304, "symmetry": "Ag", "relative_intensity": null, "raman_active": true, "kinetic_energy": "O 66%, P 17%, F 16%"}, {"frequency_cm-1": 323, "symmetry": "Ag", "relative_intensity": null, "raman_active": true, "kinetic_energy": "O 50%, F 39%"}, {"frequency_cm-1": 330, "symmetry": "Au", "relative_intensity": 7, "raman_active": false, "kinetic_energy": "O 54%, Cr 28%"}, {"frequency_cm-1": 365, "symmetry": "Au", "relative_intensity": 11, "raman_active": false, "kinetic_energy": "O 55%, Cr 19%"}, {"frequency_cm-1": 376, "symmetry": "Au", "relative_intensity": 28, "raman_active": false, "kinetic_energy": "O 67%, V 15%"}, {"frequency_cm-1": 386, "symmetry": "Ag", "relative_intensity": null, "raman_active": true, "kinetic_energy": "O 81%"}, {"frequency_cm-1": 414, "symmetry": "Ag", "relative_intensity": null, "raman_active": true, "kinetic_energy": "O 85%", "motion": "bends PO₄ groups"}, {"frequency_cm-1": 417, "symmetry": "Au", "relative_intensity": 9, "raman_active": false, "kinetic_energy": "O 30%, Cr 26%, F 25%"}, {"frequency_cm-1": 451, "symmetry": "Ag", "relative_intensity": null, "raman_active": true, "kinetic_energy": "O 88%", "motion": "bends PO₄ groups"}, {"frequency_cm-1": 458, "symmetry": "Au", "relative_intensity": 8, "raman_active": false, "kinetic_energy": "F 39%, O 36%"}, {"frequency_cm-1": 474, "symmetry": "Au", "relative_intensity": 19, "raman_active": false, "kinetic_energy": "O 63%, V 17%"}, {"frequency_cm-1": 488, "symmetry": "Au", "relative_intensity": 15, "raman_active": false, "kinetic_energy": "F 35%, V 32%, O 18%", "motion": "stretches V–F"}, {"frequency_cm-1": 519, "symmetry": "Ag", "relative_intensity": null, "raman_active": true, "kinetic_energy": "F 80%", "motion": "stretches V–F"}, {"frequency_cm-1": 548, "symmetry": "Ag", "relative_intensity": null, "raman_active": true, "kinetic_energy": "O 71%, P 20%", "motion": "bends PO₄ groups"}, {"frequency_cm-1": 549, "symmetry": "Au", "relative_intensity": 9, "raman_active": false, "kinetic_energy": "O 51%, P 27%, Cr 17%", "motion": "bends PO₄ groups"}, {"frequency_cm-1": 593, "symmetry": "Ag", "relative_intensity": null, "raman_active": true, "kinetic_energy": "O 62%, P 38%", "motion": "bends PO₄ groups"}, {"frequency_cm-1": 608, "symmetry": "Au", "relative_intensity": 2, "raman_active": false, "kinetic_energy": "O 55%, P 26%", "motion": "bends PO₄ groups"}, {"frequency_cm-1": 609, "symmetry": "Ag", "relative_intensity": null, "raman_active": true, "kinetic_energy": "O 60%, P 35%", "motion": "bends PO₄ groups"}, {"frequency_cm-1": 663, "symmetry": "Au", "relative_intensity": 5, "raman_active": false, "kinetic_energy": "O 58%, P 24%, V 17%", "motion": "bends PO₄ groups"}, {"frequency_cm-1": 818, "symmetry": "Au", "relative_intensity": 100, "raman_active": false, "kinetic_energy": "O 61%, P 35%", "motion": "stretches P–O antisymmetrically"}, {"frequency_cm-1": 851, "symmetry": "Ag", "relative_intensity": null, "raman_active": true, "kinetic_energy": "O 74%, P 26%", "motion": "stretches P–O antisymmetrically"}, {"frequency_cm-1": 951, "symmetry": "Au", "relative_intensity": 58, "raman_active": false, "kinetic_energy": "O 76%, P 23%", "motion": "stretches P–O antisymmetrically"}, {"frequency_cm-1": 1036, "symmetry": "Ag", "relative_intensity": null, "raman_active": true, "kinetic_energy": "O 92%", "motion": "stretches P–O"}, {"frequency_cm-1": 1068, "symmetry": "Au", "relative_intensity": 12, "raman_active": false, "kinetic_energy": "O 87%", "motion": "stretches P–O"}, {"frequency_cm-1": 1099, "symmetry": "Ag", "relative_intensity": null, "raman_active": true, "kinetic_energy": "O 75%, P 25%", "motion": "stretches P–O antisymmetrically"}, {"frequency_cm-1": 1127, "symmetry": "Au", "relative_intensity": 49, "raman_active": false, "kinetic_energy": "O 57%, P 42%", "motion": "stretches P–O antisymmetrically"}, {"frequency_cm-1": 1144, "symmetry": "Ag", "relative_intensity": null, "raman_active": true, "kinetic_energy": "O 60%, P 40%", "motion": "stretches P–O antisymmetrically"}]}, "ground_state": {"method": "r²SCAN+U", "program": "dft", "energy_above_hull_meV_per_atom": 49, "magnetic_order": "ferromagnetic", "kind_of_order_is_decided_in_this_method": false}, "notes_on_the_results": {"notes": ["The Born charges, as means over directions and each element's atoms, are 3.79 for Cr, 6.55 for V, 5.05 for P, −2.22 for O and −1.36 for F. A line's dipole needn't follow from the mean Born charges, since their principal values run from 2.50 to 4.48 for Cr, from 4.68 to 9.00 for V, from 3.34 to 6.67 for P, from −5.96 to −0.74 for O and from −2.95 to −0.51 for F.", "The remaining notes are on the crystal's structure and ground state.", "The magnetic order is undecided, since the lowest states are too close to rank with confidence.", "The gap depends on the order: in r²SCAN+U and on the same k-points, another state, with opposed spins and no net moment, has a gap that is 0.09 eV wider."]}, "run_times": {"this_property": ["r²SCAN+U finite-difference Γ-point phonons with their ground state (14 atoms, 280 k-points, spin-polarised): 12 min on 16 vCPUs (AMD EPYC).", "r²SCAN+U single point with Berry-phase polarisation, 43 runs (14 atoms, 336 k-points, spin-polarised): 16 to 78 s each on 16 vCPUs, summing to 27 min.", "HSE06 single point (14 atoms, 60 k-points, spin-polarised): 37 s on 16 vCPUs (AMD EPYC).", "HSE06 DFPT permittivity and Born charges with their ground state (14 atoms, 60 k-points, further k-points of its own for the field's response, spin-polarised): 5.2 min on 32 vCPUs (Intel Xeon).", "Together these used 13 vCPU-hours."]}}